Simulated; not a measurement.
{"formula": "YVO4", "space_group": "Cmcm", "property": "point defect", "of": {"defect": "interstitial H"}, "method": {"name": "r²SCAN supercell at one k-point, searched from several starting structures in PBEsol, corrected for its size, and set against HSE06's band edges", "program": "VASP 6.6.1, with our DFT code for the band edges and the permittivity, and pydefect 0.10.1 for the correction", "known_error": "Hydrogen's levels were 0.07 eV from measured ones on average in eight semiconductors, though in wide gaps it came out deep where a shallow state is also seen; formation energies were 0.5 eV off for Schottky and Frenkel pairs, nearly all in halides, and a like calculation of neutral oxygen vacancies was 0.8 eV off."}, "notes": ["Charges from +1 to −1 were calculated, in a supercell of 72 atoms whose images lie 9.7 Å apart. There, at one mean-value k-point, away from Γ, VASP relaxed twelve defect structures with PBEsol, and then, with r²SCAN, the best at each charge that the defect held. A relaxation stops, often at its first step in the second functional, once it is predicted to gain under 4 meV more in the first or 8 meV in the second, and that gain is counted. One that runs out of steps may have up to 50 meV left. The size correction (after Kumagai and Oba) uses a static permittivity of 9.8 to 16.8 by axis.", "Only its likeliest places were calculated, so a lower one may have been missed. Only the nearest neighbours are listed, so longer bonds may be left out. In such a compound of V, HSE06's gap may be too wide as well as too narrow, and the levels' depths err with it. The edges' error also passes into the formation energies of charged states, and of those with a shallow or localised carrier.", "The remaining notes are on the crystal's structure and ground state.", "In our tests on thirteen oxides of pentavalent V, the gap in r²SCAN was from 13% narrower than the measured one to 30% wider, and more often wider."], "values": {"host_band_gap_eV": 4.88, "stable_charges": [1, 0], "transition_levels": [{"charges": "+1/0", "above_valence_band_eV": 3.6, "below_conduction_band_eV": 1.27}], "formation_energy_with_fermi_level_at_valence_band_top_eV": {"+1": -2.47, "0": 1.13, "-1": 6.23}, "formation_energy_with_fermi_level_in_mid_gap_eV": -0.03, "growth_for_these_energies": {"favours_the_defect": "most", "chemical_potentials_from_elements_at_0_K_eV": {"H": -0.71}, "in_equilibrium_with": ["H₂ gas at 1000 K and 1 bar"]}, "unpaired_electrons": {"+1": 0, "0": 1}, "capture_of_a_carrier": {"charge_before": 0, "captures": "hole", "zero_phonon_line_eV": 3.6, "relaxation_energy_eV": 1.15, "mean_phonon_energy_meV": 82, "huang_rhys_factor": 14.0, "classical_barrier_to_nonradiative_capture_eV": 1.31, "emission_peak_if_radiative_eV": 2.45, "emission_width_at_300_K_eV": 0.76}}, "structure": {"cell": {"a": 5.781, "b": 8.639, "c": 7.165}, "sites": [["Y", "4a", 0, 0, 0], ["V", "4c", 0, 0.3648, 0.25], ["O", "8f", 0, 0.2555, 0.0582], ["O", "8g", 0.2452, 0.9757, 0.25]], "relaxed_in": "r²SCAN", "starting_structure": "a calculated one from the Open Quantum Materials Database"}, "ground_state": {"method": "r²SCAN", "program": "our DFT code", "energy_above_hull_meV_per_atom": 97, "magnetic_order": "none"}, "notes_on_the_results": {"notes": ["Aligned by the mean electrostatic potential, HSE06's valence-band top lies 0.68 eV below r²SCAN's, and its conduction-band bottom 0.53 eV above r²SCAN's, whose gap is 3.66 eV with the supercell's settings. Unless it is said below, a deep level stays put while those edges move, so its depth changes by that edge's shift.", "No negative state was found to be stable in the gap (though the crossing (0/−1) lies only 0.22 eV inside the conduction band).", "At a charge of +1, it has 2 O at 1.11 to 1.34 Å. At a charge of 0, with one unpaired electron and 84% of the atoms' spin on one V, it has 1 O at 1.02 Å.", "At a charge of −1 it or the atoms near it can rearrange, but the best such structure that was found misses being stable by 0.22 eV where it comes nearest: it has 2 V at 2.05 to 2.27 Å, 4 O at 2.33 to 2.47 Å and 2 Y at 2.49 to 2.67 Å.", "At a charge of 0 the defect can capture a hole from the valence-band top, which frees 3.60 eV. The atoms then move, by 2.5 amu^½ Å in mass-weighted distance, and give 1.15 eV to phonons, so the emission peaks at 2.45 eV. Of that relaxation, 0.34 eV is the correction for the cell's size, mostly for the ions' polarisation beyond it. The motion and its forces are only those within the cell. By the forces that set off that motion, the phonons' mean energy is 82 meV, and so the Huang–Rhys factor is 14. That makes the band 0.73 eV wide at half its height in the cold, and 0.76 eV at 300 K. The two states' parabolas cross 1.3 eV up, which is the classical barrier to capture without light. Any error in HSE06's gap passes into these energies. Stiff modes rule the phonons' mean energy, so the Huang–Rhys factor is a lower bound. The hole is taken from its band's edge, though by this method it first traps itself in this crystal, by 0.57 eV, which would lower the zero-phonon line by as much. In our tests in GaN, this method's emission peaks were 0.15 to 0.9 eV too low.", "H₂ is taken as no richer than at 1000 K and 1 bar, and all else is at 0 K. Steam and hydrogen's other gaseous compounds are counted only as solids at 0 K, so in a crystal that hydrogen reduces easily the true formation energy is higher. With the Fermi level less than 2.47 eV above the valence-band top its energy is below zero, so it would form until it had pushed the Fermi level back.", "The remaining notes are on the crystal's structure and ground state.", "The crystal lies 97 meV per atom above another structure of this formula, a measured one (COD 9009764) in space group I4_1/amd."]}, "run_times": {"this_property": ["Our DFT code, r²SCAN single point (12 atoms, 48 k-points): 8 s on 4 vCPUs (Intel Xeon).", "Our DFT code, HSE06 single point with band energies (12 atoms, 32 k-points, bands at 1 k-point): 20 s on 16 vCPUs (AMD EPYC).", "Our DFT code, r²SCAN single point with band energies (12 atoms, 120 k-points, bands at 4 k-points): 14 s on 4 vCPUs (Intel Xeon).", "Our DFT code, r²SCAN DFPT Γ-point phonons, permittivity and Born charges with their ground state (12 atoms, 48 k-points, further k-points of its own for the field's response): 18 s on 16 vCPUs (AMD EPYC).", "pydefect, finite-size charge corrections, 14 runs: 2 to 4 s each on 4 vCPUs, summing to 43 s.", "Its runs, timed or not, include those on the perfect crystal, and any on an element, but not those behind its hull of competing phases."]}}